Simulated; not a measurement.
{"step": "H in the O vacancy + H on a nearby anion → the vacancy + H₂, in a cell of charge +2", "site": "a vacancy of O", "place": "2.1 Å into the amorphous Al₂O₃ from interface 1, amorphous Al₂O₃ under amorphous SiO₂", "stack": "amorphous Al₂O₃ on amorphous SiO₂", "series": ["the reactions of one O vacancy (at O98, a vacancy of O) in a stack of amorphous Al₂O₃ on amorphous SiO₂, by the reagent", "the step H in the O vacancy + H on a nearby anion → the vacancy + H₂, in a cell of charge +2, at the O vacancy of amorphous Al₂O₃ in a stack of amorphous Al₂O₃ on amorphous SiO₂, by its depth at interface 1, amorphous Al₂O₃ under amorphous SiO₂"], "model": "The clean cell has 235 atoms and is 11.0 × 11.0 Å in the plane. It repeats 11 Å of amorphous Al₂O₃ and 13 Å of amorphous SiO₂, with no vacuum. The periodic stack has 11 Å of amorphous Al₂O₃ and 13 Å of amorphous SiO₂, with two abrupt interfaces and no hydrogen. Both glasses were melted and quenched together, with walls to keep their cations from mixing, on the learned potential NEP89, and then annealed on the learned potential PET-MAD, while a restraint kept the layers from polarising along the normal. This one was chosen from 8 that r²SCAN relaxed, by their energies, gaps, built-in fields and odd coordinations. r²SCAN aged it by keeping whichever of 140 local disturbances lowered it, and relaxed its atoms and its period at a fixed area. It is one model of many possible local structures.", "method": "Plane-wave PAW DFT in our DFT code, with waves that fade out about a cutoff of 510 eV and end at 561, the one k-point (¼, ¼, ¼) and 0.01 eV of Gaussian smearing. A model of springs sketched routes for this step, with its possible partners and the sides from which they meet. A learned potential followed those, and proposed 4 routes. The meta-GGA r²SCAN took a single point at each one's top, and relaxed the ends of each, with all atoms free in a fixed lattice. It ran a climbing-image nudged elastic band of five inner images on 2 of them, and the one with about the lowest top is given, with a preference for the named bonds and for low ends. The screened hybrid HSE06 then relaxed that route's ends and band again. The values in the double range-separated hybrid HISS are single points on HSE06's structures. A charge's periodic images are removed by this study's own solution of Komsa and Pasquarello's model for layered dielectrics. A band edge is the bulk's in the same functional, lined up by the potential in its layer. Every functional's start, top and end were solved with a search for lower electronic states. This is one step at one site of one model, and another mechanism can be lower. The energies have no vibrations, tunnelling or temperature.", "known_errors": "Against 10 measured activation energies of H₂'s reaction with dangling bonds and of the H's loss, with zero-point terms, HSE06 was 0.35 eV off on average (16% of their size). That missed our marks, but beat predicting no change between like cases. The others' mean misses were: HISS 0.36 eV (17%), r²SCAN 0.39 eV (18%). At the Si and Ge of a channel, its barriers counted from H₂ in the gas were on average 0.33 eV too low (21%), and its energies to free an H atom 0.48 eV too high (18%). Some of the measured barriers count from H₂ dissolved in the oxide, which could move that first error by 0.1 eV (6%) either way. Those are all in Si, SiGe, SiC or SiO₂, and no other material's, passivant's or step's energy was checked. In 162 cases drawn at random, a wider search from another seed found a top over 0.1 eV lower in r²SCAN for 11, by up to 1.05 eV (65% of its barrier). In 124 cases, VASP's r²SCAN barrier on the same structures differed by 0.01 eV on average (0.9%).", "notes": ["In HSE06 and r²SCAN the program warned that an end may lie above its minimum, which would make the barrier from it too low.", "In HSE06 and r²SCAN an atom over 5 Å away moves by over 0.4 Å between the ends, so the energies may include a change in the stack itself.", "In HSE06 the path dips at least 0.09 eV under its start on that side of the top, so the barrier from that dip is higher.", "In r²SCAN another route's start, with the reactants placed otherwise, lies 0.81 eV under this one's, so the barrier from there is that much higher."], "conventions": "The reaction energy is the end's less the start's. Each is this route's own local minimum, with the reactants or the products side by side, and their lowest form can lie well under it. Atoms keep their numbers in the clean stack, but for added ones and the site's own H, which follow those, and z runs across the layers. Each near atom is given in one periodic image, so a bond may cross the cell's edge. An IAO charge is an atom's charge in our DFT code's intrinsic atomic orbitals. This thin cell's gap is wider than the bulk's, so it can hold a carrier on atoms that it would leave in a thick layer.", "bonds_in_HSE06": {"broken": ["Al23–H236", "Al37–O197", "Al38–H236", "O218–H237"], "formed": ["Al3–O74", "Al13–O218", "Al15–O189", "Al37–O190", "Al38–O57", "Al46–O92", "H236–H237"]}, "barrier_eV": {"HSE06": 0.98, "HISS": 1.03, "r²SCAN": 0.99}, "reverse_barrier_eV": {"HSE06": 1.04, "HISS": 1.13, "r²SCAN": 1.06}, "reaction_energy_eV": {"HSE06": -0.06, "HISS": -0.1, "r²SCAN": -0.07}, "agreement_of_the_functionals": {"spread_of_the_barrier": "0.05 eV, or 5% of HSE06's barrier", "all_give_the_reaction_energy_one_sign": true}, "paths": {"HSE06": {"distance_along_it_angstrom": [0.0, 1.52, 2.67, 4.04, 5.18, 6.2, 7.38], "uncorrected_energy_eV": [0.0, -0.09, 0.04, 0.96, 0.17, -0.06, -0.07], "lengths_angstrom": {"Al3–O74": [2.67, 2.17, 2.05, 2.05, 2.05, 2.04, 2.01], "Al6–H236": [2.85, 2.93, 2.9, 2.97, 2.84, 3.13, 3.14], "Al13–O218": [2.78, 2.86, 2.81, 2.74, 2.18, 1.97, 1.96], "Al15–O189": [2.93, 2.08, 2.01, 2.01, 2.0, 2.0, 1.99], "Al23–H236": [1.79, 1.77, 1.86, 2.4, 2.31, 2.24, 2.24], "Al37–O190": [3.4, 3.07, 2.74, 2.73, 2.73, 2.65, 2.15], "Al37–O197": [2.1, 2.53, 2.94, 2.95, 2.95, 3.0, 3.29], "Al38–O57": [3.43, 3.31, 3.08, 2.3, 1.95, 1.95, 1.95], "Al38–H236": [1.66, 1.68, 1.71, 1.79, 2.49, 2.75, 2.72], "Al46–O92": [2.74, 2.13, 2.02, 2.0, 2.0, 1.99, 1.98], "O218–H237": [0.97, 0.97, 0.97, 1.24, 1.99, 2.66, 2.66], "H236–H237": [2.32, 2.33, 1.99, 0.98, 0.75, 0.75, 0.75]}}, "r²SCAN": {"distance_along_it_angstrom": [0.0, 1.54, 2.62, 4.09, 5.16, 6.32, 7.31], "uncorrected_energy_eV": [0.0, -0.04, -0.01, 0.98, 0.23, -0.06, -0.08], "lengths_angstrom": {"Al3–O74": [2.73, 2.24, 2.05, 2.06, 2.06, 2.04, 2.01], "Al6–H236": [2.84, 2.92, 2.9, 2.95, 2.83, 3.07, 3.08], "Al13–O218": [2.79, 2.87, 2.81, 2.75, 2.26, 1.97, 1.97], "Al15–O189": [2.99, 2.11, 2.03, 2.02, 2.01, 2.01, 2.0], "Al23–H236": [1.79, 1.77, 1.82, 2.37, 2.29, 2.26, 2.27], "Al37–O190": [3.41, 3.1, 2.74, 2.74, 2.74, 2.47, 2.13], "Al37–O197": [2.09, 2.46, 2.94, 2.94, 2.95, 3.11, 3.29], "Al38–O57": [3.43, 3.3, 3.15, 2.39, 1.96, 1.95, 1.95], "Al38–H236": [1.66, 1.68, 1.7, 1.79, 2.49, 2.78, 2.77], "Al46–O92": [2.76, 2.16, 2.03, 2.01, 2.01, 2.0, 1.99], "O218–H237": [0.98, 0.98, 0.97, 1.24, 1.96, 2.61, 2.63], "H236–H237": [2.33, 2.36, 2.12, 0.98, 0.75, 0.75, 0.75]}}}, "hydrogen's_vibrations_in_r²SCAN": {"moving_atoms_with_all_others_held": ["H236", "H237"], "harmonic_modes_per_cm": {"start": [631, 865, 1043, 1178, 1815, 3476], "top": ["522i", 676, 1033, 1237, 1727, 1839], "end": [282, 383, 571, 623, 762, 4304]}, "zero_point_energy_to_add_eV": {"barrier": {"H": -0.155, "D": -0.109}, "reverse_barrier": {"H": -0.026, "D": -0.018}, "reaction_energy": {"H": -0.129, "D": -0.091}}}, "rates": {"about": "Estimates as (kT/h) exp(−barrier/kT), with any zero-point term above, and with no entropy or tunnelling. They are for atoms that already lie as at that end, so the supply of a reactant isn't in them. A barrier under 0.15 eV has none, nor has a path with no top between its ends, or an end that is held or that lies over a dip. The isotope ratio is from the harmonic partition functions of the modes above. An error of 0.1 eV is a factor of 18 at 125 °C, and of 6 at 400 °C.", "forward at 125 °C": {"log10_per_second": {"HSE06": 2.5, "HISS": 1.8, "r²SCAN": 2.3}, "spread_in_decades": 0.7, "rate_over_that_with_D_for_every_moving_H": 4.0}, "forward at 400 °C": {"log10_per_second": {"HSE06": 7.0, "HISS": 6.6, "r²SCAN": 6.9}, "spread_in_decades": 0.4, "rate_over_that_with_D_for_every_moving_H": 2.4}, "reverse at 125 °C": {"log10_per_second": {"HSE06": 0.1, "HISS": -1.1, "r²SCAN": -0.2}, "spread_in_decades": 1.2, "rate_over_that_with_D_for_every_moving_H": 2.1}, "reverse at 400 °C": {"log10_per_second": {"HSE06": 5.6, "HISS": 4.9, "r²SCAN": 5.4}, "spread_in_decades": 0.7, "rate_over_that_with_D_for_every_moving_H": 2.0}}, "electrons_in_HSE06": {"gap of amorphous Al₂O₃, eV": 5.44, "start": {"iao_charges": {"H236": -0.27, "H237": 0.4, "Al38": 1.26, "Al23": 1.28, "Al6": 1.38, "O218": -0.76}}, "top": {"iao_charges": {"H236": -0.21, "H237": 0.25, "Al38": 1.28, "Al23": 1.36, "Al6": 1.4, "O218": -0.87}, "localised orbitals over the valence edge of amorphous Al₂O₃": [{"eV": -1.17, "spin": "both", "filling": 1.0, "largest_shares": {"H236": 0.13, "O218": 0.11, "O128": 0.07, "O121": 0.06}}]}, "end": {"iao_charges": {"H236": 0.06, "H237": 0.03, "Al38": 1.35, "Al23": 1.34, "Al6": 1.39, "O218": -0.91}}}, "ends_in_HSE06": {"start": [{"atom": "H236", "bonds_angstrom": {"Al38": 1.662, "Al23": 1.791}, "bond_angles_degrees": [135.2]}, {"atom": "H237", "bonds_angstrom": {"O218": 0.971}}, {"atom": "Al38", "bonds_angstrom": {"H236": 1.662, "O128": 1.724, "O70": 1.737, "O96": 1.752}, "bond_angles_degrees": [101.2, 104.4, 108.7, 109.1, 111.5, 120.9]}, {"atom": "Al23", "bonds_angstrom": {"O75": 1.751, "O94": 1.756, "H236": 1.791, "O218": 1.845, "O58": 1.873}}, {"atom": "Al6", "bonds_angstrom": {"O110": 1.725, "O206": 1.779, "O94": 1.799, "O86": 1.814}, "bond_angles_degrees": [81.3, 102.4, 103.9, 114.3, 120.4, 130.6]}, {"atom": "O218", "bonds_angstrom": {"H237": 0.971, "Al23": 1.845, "Al4": 1.888}, "bond_angles_degrees": [97.0, 107.8, 153.1]}], "end": [{"atom": "H236", "bonds_angstrom": {"H237": 0.749}}, {"atom": "H237", "bonds_angstrom": {"H236": 0.749}}, {"atom": "Al38", "bonds_angstrom": {"O128": 1.714, "O70": 1.755, "O96": 1.758, "O57": 1.947}, "bond_angles_degrees": [87.6, 100.6, 101.9, 108.4, 127.3, 135.0]}, {"atom": "Al23", "bonds_angstrom": {"O218": 1.743, "O94": 1.766, "O75": 1.778, "O58": 1.821}, "bond_angles_degrees": [83.6, 94.6, 101.6, 113.4, 126.5, 126.9]}, {"atom": "Al6", "bonds_angstrom": {"O110": 1.714, "O206": 1.765, "O94": 1.808, "O86": 1.825}, "bond_angles_degrees": [80.7, 100.2, 101.1, 119.6, 123.4, 128.8]}, {"atom": "O218", "bonds_angstrom": {"Al23": 1.743, "Al4": 1.831, "Al13": 1.961}, "bond_angles_degrees": [81.3, 133.0, 145.6]}]}, "near_atoms_in_HSE06_angstrom": {"start": {"H237": [-0.31, -0.11, 1.07], "H236": [0.16, 1.08, -0.86], "O218": [-1.0, -0.55, 0.55], "Al23": [-1.58, 0.65, -0.73], "Al38": [1.59, 0.29, -0.58], "O96": [1.31, -1.34, -1.14], "O224": [0.74, -2.08, 1.56], "O128": [1.84, 0.63, 1.09], "Al4": [-1.23, -2.05, 1.67], "Al13": [0.71, -2.65, -0.08], "O94": [-2.02, 2.13, 0.1], "O75": [-1.66, 0.93, -2.46], "Al6": [-0.77, 2.95, 1.09], "O110": [0.95, 3.01, 0.9], "O70": [2.85, 1.07, -1.5], "O58": [-3.06, -0.44, -1.12], "O206": [-1.5, 1.96, 2.36], "Si132": [2.23, 2.16, 1.42], "O171": [-1.1, -1.39, 3.26], "O178": [-0.83, -3.43, 0.41], "O81": [0.73, 0.77, -3.56], "O57": [3.27, -1.75, 1.61], "Al33": [-2.44, -0.61, -2.82], "Al39": [-3.19, 1.59, 1.48], "O196": [-3.38, -0.02, 2.09], "Al20": [2.47, 1.11, -3.27], "Al26": [-0.67, 1.85, -3.54], "O188": [2.22, 2.89, -2.89], "O189": [-0.55, 3.5, -3.18], "O60": [4.16, -2.24, -1.22], "O62": [0.15, 5.09, -0.68], "O86": [-1.21, 4.64, 1.6], "O104": [-0.4, 3.62, 3.93], "Al15": [2.14, 4.06, -4.22], "O92": [3.66, 4.89, -4.17], "Al46": [4.08, 2.66, -5.72], "O74": [2.28, 3.27, -8.44], "Al3": [4.58, 1.99, -8.9], "O190": [3.56, 1.31, -10.05], "O197": [-4.34, -2.89, -9.44], "Al37": [-4.86, -0.86, -9.61]}, "top, those over 0.1 Å from the start": {"H237": [0.0, 0.0, 0.0], "H236": [0.56, 0.7, -0.4], "O218": [-1.02, -0.67, 0.2], "Al23": [-1.81, 0.58, -0.72], "Al38": [2.14, -0.13, -0.13], "O96": [1.49, -1.46, -1.12], "O224": [0.74, -1.97, 1.42], "O128": [2.15, 0.62, 1.43], "Al4": [-1.2, -1.92, 1.5], "Al13": [0.73, -2.74, -0.15], "O75": [-1.57, 0.94, -2.41], "O110": [0.99, 2.89, 0.93], "O70": [3.08, 0.82, -1.26], "O58": [-3.2, -0.41, -1.26], "Si132": [2.3, 2.19, 1.57], "O171": [-1.1, -1.36, 3.13], "O81": [0.78, 0.67, -3.52], "O57": [3.16, -1.65, 1.26], "O196": [-3.32, -0.06, 1.97], "Al20": [2.52, 0.88, -3.02], "Al26": [-0.57, 1.77, -3.58], "O188": [2.13, 2.6, -2.54], "O189": [-0.12, 3.45, -3.44], "O60": [4.17, -2.38, -1.32], "O62": [0.11, 4.97, -0.72], "O86": [-1.1, 4.63, 1.63], "Al15": [1.82, 3.69, -3.92], "O92": [3.54, 4.29, -4.01], "Al46": [3.93, 2.89, -5.39], "O74": [2.44, 3.22, -8.31], "Al3": [4.19, 2.2, -8.62], "O190": [3.48, 1.1, -9.78], "O197": [-4.22, -3.07, -9.33], "Al37": [-5.18, -0.3, -9.63]}, "end, those over 0.1 Å from the start": {"H237": [0.46, 1.17, -0.45], "H236": [0.43, 1.12, -1.2], "O218": [-0.9, -1.07, -0.01], "Al23": [-1.62, 0.37, -0.69], "Al38": [2.47, -0.28, -0.06], "O96": [1.52, -1.32, -1.12], "O224": [0.73, -2.15, 1.45], "O128": [1.9, 0.65, 1.26], "Al4": [-1.25, -2.04, 1.5], "Al13": [0.44, -2.47, -0.25], "O94": [-1.9, 1.91, 0.14], "O75": [-1.55, 0.89, -2.39], "Al6": [-0.75, 2.87, 1.14], "O70": [3.19, 0.81, -1.24], "O58": [-3.15, -0.46, -1.21], "Si132": [2.25, 2.18, 1.55], "O171": [-1.13, -1.31, 3.06], "O178": [-0.87, -3.57, 0.45], "O81": [0.79, 0.67, -3.5], "O57": [3.16, -1.56, 1.24], "O196": [-3.32, -0.11, 1.94], "Al20": [2.54, 0.85, -2.98], "Al26": [-0.59, 1.75, -3.56], "O188": [2.13, 2.57, -2.48], "O189": [-0.13, 3.43, -3.41], "O60": [4.11, -2.4, -1.27], "O62": [0.08, 4.98, -0.73], "Al15": [1.8, 3.66, -3.86], "O92": [3.53, 4.26, -3.97], "Al46": [3.92, 2.89, -5.34], "O74": [2.49, 3.19, -8.23], "Al3": [4.25, 2.26, -8.53], "O190": [3.77, 1.01, -9.72], "O197": [-4.19, -3.11, -9.29], "Al37": [-5.37, -0.06, -9.65]}}, "other_routes_in_r²SCAN": ["Its top lies 0.60 eV over the given one's."], "run_times": ["r²SCAN relaxation in our DFT code (235 atoms): 40 s on 16 vCPUs (AMD EPYC).", "r²SCAN single point with a search for lower states in our DFT code, 4 runs (235 to 236 atoms): 67 to 333 s each on 16 vCPUs (AMD EPYC, Intel Xeon).", "sketches of the reaction's routes from a model of springs: 5 s on 2 vCPUs (AMD EPYC).", "searches for saddles and their ends with a learned potential, and not DFT (236 atoms): 49 s on one shared H100.", "r²SCAN single point in our DFT code, 4 runs (236 atoms): 25 to 77 s each on 16 vCPUs (AMD EPYC, Intel Xeon).", "r²SCAN relaxation of a reaction's end in our DFT code, 8 runs (236 atoms): 62 to 189 s each on 16 vCPUs (AMD EPYC, Intel Xeon, Intel Xeon 6975P-C).", "r²SCAN elastic band in our DFT code, 2 runs (236 atoms): 814 to 2,277 s each on 16 vCPUs (Intel Xeon).", "HSE06 relaxation in our DFT code (235 atoms): 16 s on one H200.", "HSE06 single point with a search for lower states in our DFT code (235 atoms): 25 s on one H200.", "HSE06 relaxation of a reaction's end in our DFT code, 2 runs (236 atoms): 433 to 725 s each on 16 vCPUs (AMD EPYC 9755, Intel Xeon).", "HSE06 elastic band in our DFT code (236 atoms): 2,968 s on 16 vCPUs (AMD EPYC).", "HSE06 single point with a search for lower states in our DFT code, 3 runs (236 atoms): 570 to 912 s each on 16 vCPUs (AMD EPYC).", "HISS single point with a search for lower states in our DFT code, 3 runs (236 atoms): 792 to 2,376 s each on 16 vCPUs (AMD EPYC, Intel Xeon, Intel Xeon 6975P-C).", "HISS single point with a search for lower states in our DFT code (235 atoms): 36 s on one H200.", "r²SCAN displacements of hydrogen in our DFT code, 3 runs (236 atoms): 211 to 597 s each on 16 vCPUs (AMD EPYC, Intel Xeon)."]}